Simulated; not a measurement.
{"formula": "Ag2MgGeSe4", "space_group": "I-4", "property": "Seebeck coefficient against doping and temperature", "of": {"carriers": "holes"}, "method": {"name": "Boltzmann equation at a constant relaxation time, on HSE06's bands with spin–orbit coupling, as our own script fitted them to its levels and r²SCAN's", "program": "The DFT code and BoltzTraP2 26.3.1", "known_error": "In our tests on 16 doped crystals with gaps under 1 eV in r²SCAN, it missed 66 measured coefficients by 20 μV/K in the median, and nine in ten by under 70."}, "notes": ["BoltzTraP2 interpolated the bands from 239 k-points that symmetry leaves distinct, and misses further points near the edges by about 2 meV.", "Each mass is that of one parabolic band with as many holes and the same conductivity or Seebeck coefficient.", "The values without an axis are for grains of all orientations side by side.", "While one sign of carrier conducts, the coefficient depends on how the relaxation time changes with energy, and not on its length. The second set of values has scattering in proportion to the density of states, which in doped crystals missed measurements by more, nearly always falling short, and sometimes had the wrong sign.", "Doping only moves the Fermi level in the static crystal's bands, which is crude at 10²¹ per cm³. Phonon drag and polarons are left out, and whether the crystal can be so doped or so heated isn't calculated.", "The remaining notes are on the crystal's structure and ground state.", "r²SCAN+rVV10 puts Cu's and Ag's filled d levels too high, so such a compound's gap is typically 0.6 to 1.1 eV too narrow, and can close."], "caution": "Some of these results are doubtful; see the notes after them.", "structure": {"cell": {"a": 5.997, "c": 11.311}, "sites": [["Ag", "2a", 0, 0, 0], ["Ag", "2c", 0, 0.5, 0.25], ["Mg", "2b", 0, 0, 0.5], ["Ge", "2d", 0, 0.5, 0.75], ["Se", "8g", 0.2252, 0.2665, 0.63]], "relaxed_in": "r²SCAN+rVV10", "starting_structure": "a calculated one from the Alexandria database"}, "values": {"net_doping_per_cm3": [1e+18, 1e+19, 1e+20, 1e+21], "seebeck_coefficient_microvolt_per_K": {"300 K": [491, 301, 154, 74], "600 K": [649, 452, 268, 126], "900 K": [728, 531, 337, 164]}, "seebeck_coefficient_with_scattering_by_density_of_states_microvolt_per_K": {"300 K": [386, 197, 58, 0], "600 K": [520, 324, 144, 29], "900 K": [604, 409, 218, 70]}, "seebeck_coefficient_by_axis_microvolt_per_K": {"a": {"300 K": [516, 324, 165, 74], "600 K": [660, 463, 276, 127], "900 K": [734, 536, 341, 166]}, "c": {"300 K": [462, 273, 136, 74], "600 K": [630, 434, 255, 125], "900 K": [719, 521, 329, 162]}}, "conductivity_over_relaxation_time_1e18_per_ohm_m_s": {"300 K": [0.036, 0.35, 3.0, 21], "600 K": [0.025, 0.25, 2.4, 18], "900 K": [0.019, 0.19, 1.8, 15]}, "conductivity_over_relaxation_time_by_axis_1e18_per_ohm_m_s": {"a": {"300 K": [0.029, 0.29, 2.8, 21], "600 K": [0.024, 0.24, 2.3, 18], "900 K": [0.018, 0.18, 1.8, 15]}, "c": {"300 K": [0.049, 0.46, 3.3, 21], "600 K": [0.028, 0.28, 2.5, 18], "900 K": [0.02, 0.2, 1.9, 15]}}, "undoped_seebeck_coefficient_microvolt_per_K": {"900 K": -666}, "undoped_seebeck_coefficient_with_scattering_by_density_of_states_microvolt_per_K": {"900 K": -847}, "undoped_seebeck_coefficient_by_axis_microvolt_per_K": {"a": {"900 K": -672}, "c": {"900 K": -654}}, "undoped_conductivity_over_relaxation_time_1e18_per_ohm_m_s": {"900 K": 0.0004}, "undoped_conductivity_over_relaxation_time_by_axis_1e18_per_ohm_m_s": {"a": {"900 K": 0.0004}, "c": {"900 K": 0.00041}}, "undoped_carriers_of_each_sign_per_cm3": {"900 K": 2500000000000000.0}, "fermi_level_below_the_valence_band_top_eV": {"300 K": [-0.08, -0.02, 0.07, 0.2], "600 K": [-0.24, -0.12, 0.01, 0.17], "900 K": [-0.44, -0.26, -0.08, 0.13]}, "conductivity_mass_in_electron_masses": {"300 K": [0.79, 0.81, 0.95, 1.3], "600 K": [1.1, 1.1, 1.2, 1.6], "900 K": [1.5, 1.5, 1.5, 1.9]}, "seebeck_mass_in_electron_masses": {"300 K": [0.98, 1.0, 1.4, 2.5], "600 K": [1.7, 1.7, 1.8, 2.4], "900 K": [2.1, 2.1, 2.1, 2.3]}, "highest_power_factor_over_relaxation_time_1e10_W_per_m_K2_s": {"300 K": 12, "600 K": 29, "900 K": 41}, "doping_at_that_power_factor_per_cm3": {"300 K": 1e+21, "600 K": 9e+20, "900 K": 1e+21}, "seebeck_coefficient_at_that_power_factor_microvolt_per_K": {"300 K": 74, "600 K": 134, "900 K": 164}, "with_a_coefficient_of_at_least_100_microvolt_per_K": {"highest_power_factor_over_relaxation_time_1e10_W_per_m_K2_s": {"300 K": 9.8}, "doping_at_that_power_factor_per_cm3": {"300 K": 4e+20}, "seebeck_coefficient_at_that_power_factor_microvolt_per_K": {"300 K": 101}}, "gap_of_these_bands_eV": 1.54}, "ground_state": {"method": "r²SCAN+rVV10", "program": "dft", "energy_above_hull_meV_per_atom": 29, "magnetic_order": "none"}, "notes_on_the_results": {"notes": ["The bands are r²SCAN's, corrected by a fit to HSE06's own levels at 36 k-points. Near the edges the fit misses a point that is left out of it by about 2 meV, on average.", "The bands have a gap of 1.54 eV, against a gap of 0.98 eV in r²SCAN with spin–orbit coupling.", "Within 0.3 eV of their top, the valence bands have maxima at Γ (one valley), at Γ (one valley, 0.16 eV lower) and at a point near k = (0.54, 0.04, 0) (4 valleys, with one spin, 0.23 eV lower). Here k is in the reciprocal axes of the conventional cell. Valleys with a barrier of under 15 meV between them count as one. Where the coupling parts the spins, a valley that is named for a point may lie beside it.", "The undoped values hang on the gap, and the coefficient above all on the assumption that electrons and holes have the same relaxation time. At 900 K they hold only for a perfect crystal, since a real one's defects can outnumber so few carriers. At 900 K the coefficient can be tens of μV/K off, since the sums count no state over 18 kT from the Fermi level. At 300 and 600 K the gap is too wide for the sums to give them.", "The highest power factor is sought among the dopings of 10¹⁷ to 10²¹ per cm³ that give the coefficient the carriers' own sign, and leave the Fermi level within 0.5 eV of the gap. At 300 and 900 K it is still rising at one of those limits. At 300 K its coefficient is under 100 μV/K in size, so the carriers' own conduction of heat would leave a poor thermoelectric."]}, "run_times": {"this_property": ["r²SCAN single point, 2 runs (8 atoms): 6 s (4×4×4 k-mesh) and 15 s (200 k-points) on 4 vCPUs (AMD EPYC).", "r²SCAN single point with band energies, 2 runs (8 atoms, 4×4×4 k-mesh): 7 s (bands at 3 k-points) and 20 s (bands at 62 k-points) on 4 vCPUs (AMD EPYC).", "r²SCAN+SOC single point with band energies, 6 runs (8 atoms, 4×4×4 k-mesh): from 15 s (bands at 15 k-points) to 45 s (bands at 102 k-points) on 16 vCPUs, summing to 2.8 min.", "r²SCAN+SOC single point with band energies (8 atoms, 4×4×4 k-mesh, bands at 5 k-points): 34 s on 4 vCPUs (AMD EPYC).", "Gaussian-process model of a hybrid's correction to the bands, 3 runs: 2 s each on 4 vCPUs, summing to 6 s.", "HSE06+SOC single point with band energies, 2 runs (8 atoms, 16 k-points, light settings): 2.8 min (bands at 13 k-points) and 7.0 min (bands at 18 k-points) on 16 vCPUs.", "BoltzTraP2, band interpolation and Boltzmann transport (8 atoms, 10 bands, 239 irreducible k-points): 17 s on 4 vCPUs (Intel Xeon).", "BoltzTraP2, band interpolation and search for valleys (8 atoms, 10 bands, 239 irreducible k-points): 14 s on 4 vCPUs (Intel Xeon).", "Together these used 3.5 vCPU-hours."]}}